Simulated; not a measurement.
{"formula": "Sc6Ga3Al", "space_group": "P2_1/m", "property": "orbital make-up of the electronic states", "method": {"name": "r²SCAN, with Löwdin's projections of the states", "program": "our DFT code", "known_error": "In our tests on 61 crystals, our DFT code and VASP agreed within 0.05 eV on a centre and 1 point on a share nine times in ten, but another choice of orbitals often changes a share by 10 to 60% of itself, and typically moves a centre by 0.1 eV, or by 0.3 for an early metal's d and 0.7 for a metal's p."}, "notes": ["Our DFT code projects the states on free atoms' orbitals, made orthogonal by Löwdin's method, and our own script averages over energy, so counts and shares are approximate.", "A shell's centre is the mean energy of the middle 80% of its filled states, over all its element's atoms, and its marks are the means around their 10% and 90% points. Its count includes its share of the bonds, so a formally empty shell has one too.", "Energies are from the Fermi level, and states are counted down to −17 eV. A shell may have gaps between its marks, so its centre is a mean and needn't be a level. Weight in a distant band can pull a mark far out, and the centre too.", "Densities of states are of both spins, and are converged to about 5%, except beside narrow peaks and in dips. Those at the Fermi level are averaged over about 0.1 eV, so beside a steep edge they take in its tail.", "The rest of the states lies in shells that aren't named, such as most elements' outer s, or in no orbital, as between the atoms. Most metals' empty p shells aren't projected on, so their neighbours' counts and shares take in part of that weight.", "The d shell of Sc is wide enough to take in part of the neighbours' states, so its weight in the filled states and at the Fermi level can be too high."], "caution": "The crystal's structure or ground state is in some doubt; see the notes after the results.", "values": {"filled_shells": {"Sc 3d": {"electrons_per_atom": 1.9, "centre_eV": -1.45, "lower_mark_eV": -4.6, "upper_mark_eV": -0.2}, "Ga 4s": {"electrons_per_atom": 1.2, "centre_eV": -6.53, "lower_mark_eV": -8.1, "upper_mark_eV": -3.9}, "Ga 4p": {"electrons_per_atom": 2.6, "centre_eV": -2.21, "lower_mark_eV": -5.0, "upper_mark_eV": -0.8}, "Al 3p": {"electrons_per_atom": 2.6, "centre_eV": -2.12, "lower_mark_eV": -4.6, "upper_mark_eV": -0.8}}, "states_at_the_fermi_level_per_eV_per_atom": 0.62, "mean_states_per_eV_per_atom_in_ranges_from_the_fermi_level": {"−1.5 to 0 eV": 0.68, "−0.3 to 0 eV": 0.73, "0 to 0.3 eV": 0.63, "0 to 1.5 eV": 0.92}, "shares_at_the_fermi_level_percent": {"Sc 3d": 78, "Ga 4p": 11, "Al 3p": 3, "Ga 4s": 1, "the rest": 7}, "states_at_the_fermi_level_per_eV_per_atom_of_its_element": {"Sc 3d": 0.81, "Ga 4s": 0.013, "Ga 4p": 0.24, "Al 3p": 0.19}}, "structure": {"cell": {"a": 8.498, "b": 4.731, "c": 10.336, "beta": 106.29}, "sites": [["Sc", "2e", 0.0416, 0.25, 0.4094], ["Sc", "2e", 0.2492, 0.25, 0.9942], ["Sc", "2e", 0.3698, 0.25, 0.3213], ["Sc", "2e", 0.394, 0.25, 0.614], ["Sc", "2e", 0.6664, 0.25, 0.1966], ["Sc", "2e", 0.8499, 0.25, 0.8224], ["Ga", "2e", 0.1221, 0.25, 0.7097], ["Ga", "2e", 0.7187, 0.25, 0.5317], ["Ga", "2e", 0.9713, 0.25, 0.1146], ["Al", "2e", 0.549, 0.25, 0.8941]], "relaxed_in": "r²SCAN", "starting_structure": "a calculated one from the Alexandria database"}, "ground_state": {"method": "r²SCAN", "program": "our DFT code", "energy_above_hull_meV_per_atom": 87, "magnetic_order": "antiferromagnetic", "kind_of_order_is_decided_in_this_method": false}, "notes_on_the_results": {"notes": ["Within 1.5 eV of the Fermi level the density of states, per eV and atom and averaged over about 0.1 eV, is highest (1.14) at +1.40 eV. Within 1.5 eV of the Fermi level it is lowest (0.53) at +0.10 eV.", "The remaining notes are on the crystal's structure and ground state.", "The magnetic order is undecided, since the lowest states are too close to rank with confidence. DFT often gives a metal weak moments that the real one lacks, so this one's may not be real."]}, "run_times": {"this_property": ["Our DFT code, r²SCAN single point with density of states (40 atoms, 120 k-points, 448-point k-mesh for the density of states, spin-polarised): 8.4 min on 16 vCPUs (AMD EPYC)."]}}